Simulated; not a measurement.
{"formula": "La4Ni3Au", "space_group": "Pmm2", "property": "relaxed structure and formation energy", "method": {"name": "r²SCAN", "program": "our DFT code", "known_error": "On alloys and other crystals with few anions or none in our tests, it missed measured formation enthalpies by 0.05 eV per atom and volumes by 1.5% on average. Its competing phases and elements may have used one too. Put on one zero, their energies agreed within 0.13 meV per atom in nine of ten, but about one magnetic run in fifty ended in another state."}, "notes": ["A learned potential took the relaxation's first steps, and DFT finished it. No distortion of lower symmetry was looked for, except any that an order of spins or orbitals brings, so the crystal may be unstable against one.", "The values with spin–orbit coupling rest on a further run, with no atom moved. All the others leave it out. In our tests on six compounds, our DFT code and VASP differed by 0.01 eV per atom on average in the coupling's effect on the formation energy.", "The hull is built from a list of measured and predicted phases of these elements, in the same method. Most of those were relaxed by a learned potential and then loosely by DFT, which in a few left the potential's cell as it was.", "In our tests the cohesive energies of 22 transition metals missed by 0.4 eV per atom on average, and a compound carries its elements' errors in proportion.", "The states at the Fermi level are averaged over about 0.1 eV.", "A label such as La1 counts that element's sites, in the structure's order.", "The formation energy is relative to double hcp La, ferromagnetic fcc Ni and fcc Au.", "Our list of phases has no other structure of this formula, so none was compared."], "structure": {"cell": {"a": 3.966, "b": 4.622, "c": 10.488}, "sites": [["La", "1a", 0, 0, 0], ["La", "1b", 0, 0.5, 0.2922], ["La", "1c", 0.5, 0, 0.4956], ["La", "1d", 0.5, 0.5, 0.7551], ["Ni", "1a", 0, 0, 0.6992], ["Ni", "1b", 0, 0.5, 0.5612], ["Ni", "1c", 0.5, 0, 0.22], ["Au", "1d", 0.5, 0.5, 0.0623]], "relaxed_in": "r²SCAN", "before_relaxation": {"source": "a calculated one from the Alexandria database", "space_group": "Pmm2", "cell": {"a": 3.954, "b": 4.602, "c": 10.715}, "sites": [["La", "1a", 0, 0, 0], ["La", "1b", 0, 0.5, 0.2905], ["La", "1c", 0.5, 0, 0.5014], ["La", "1d", 0.5, 0.5, 0.7596], ["Ni", "1a", 0, 0, 0.7079], ["Ni", "1b", 0, 0.5, 0.5623], ["Ni", "1c", 0.5, 0, 0.2233], ["Au", "1d", 0.5, 0.5, 0.0623]]}}, "values": {"formation_energy_eV_per_atom": -0.402, "energy_above_hull_meV_per_atom": 22, "cohesive_energy_eV_per_atom": 4.54, "band_gap_eV": 0.0, "states_at_fermi_level_per_eV_per_atom": 0.8, "unenhanced_sommerfeld_coefficient_mJ_per_K2_per_mol_of_atoms": 1.89, "density_g_per_cm3": 8.02, "volume_Å3_per_atom": 24.03, "magnetic_order": "none", "formation_energy_with_spin_orbit_eV_per_atom": -0.414, "band_gap_with_spin_orbit_eV": 0.0, "states_at_fermi_level_with_spin_orbit_per_eV_per_atom": 0.79, "dimensions_of_bonding": 3, "is_polar": true, "nearest_neighbours_Å": {"Ni–Ni": 2.73, "La–Ni": 2.82, "Ni–Au": 2.84}, "neighbours": {"La1": "3 Ni (2 at 3.04 and 1 at 3.16 Å), 4 Au at 3.11 Å and 8 La (2 at 3.84, 2 at 3.97 and 4 at 3.98 Å)", "La2": "5 Ni (1 at 2.82 and 4 at 3.14 Å), 2 Au at 3.12 Å and 8 La (4 at 3.72, 2 at 3.84 and 2 at 3.97 Å)", "La3": "7 Ni (1 at 2.89, 2 at 2.91 and 4 at 3.12 Å) and 8 La (2 at 3.57, 4 at 3.72 and 2 at 3.97 Å)", "La4": "6 Ni (2 at 2.84 and 4 at 3.10 Å), 1 Au at 3.22 Å and 8 La (2 at 3.57, 2 at 3.97 and 4 at 3.98 Å)", "Ni1 and Ni2": "2 Ni at 2.73 Å and 7 La at 2.82 to 3.16 Å", "Ni3": "2 Au at 2.84 Å and 7 La (1 at 2.89, 2 at 3.04 and 4 at 3.14 Å)", "Au": "2 Ni at 2.84 Å and 7 La (4 at 3.11, 2 at 3.12 and 1 at 3.22 Å)"}, "shortest_distances_of_other_pairs_Å": {"Au–Au": 3.97}, "lowest_mixture_of_other_formulas": [{"formula": "LaNi", "space_group": "Cmcm", "share_of_atoms": 0.5, "formation_energy_eV_per_atom": -0.264, "structure_is_from": "the Materials Project"}, {"formula": "La2NiAu", "space_group": "Pnma", "share_of_atoms": 0.5, "formation_energy_eV_per_atom": -0.585, "structure_is_by_analogy": true}], "energy_above_that_mixture_meV_per_atom": 22}, "notes_on_the_results": {"notes": ["The relaxed crystal is itself among the listed phases, one from Alexandria.", "No lower state came from starting with parallel or opposed spins."]}, "run_times": {"relaxation_and_ground_state": ["The learned potential PET-OMat, first guess at the structure, which DFT may not use (8 atoms): 11 s on 4 vCPUs (AMD EPYC).", "Our DFT code, r²SCAN single point, 11 runs (8 atoms): from 21 s (192 k-points, light settings) to 64 s (480 k-points) on 4 vCPUs (AMD EPYC), summing to 7.9 min.", "Our DFT code, r²SCAN single point, 2 runs (16 atoms, spin-polarised, light settings): 33 s (84 k-points) and 52 s (96 k-points) on 16 vCPUs (AMD EPYC).", "Our DFT code, r²SCAN relaxation (8 atoms, 192 k-points, 5 steps): 19 s on 16 vCPUs (AMD EPYC).", "Our DFT code, r²SCAN single point with band energies (8 atoms, 240 k-points, bands at 228 k-points): 26 s on 16 vCPUs (AMD EPYC).", "Our DFT code, r²SCAN single point with density of states (8 atoms, 120 k-points, 960-point k-mesh for the density of states): 22 s on 16 vCPUs (AMD EPYC).", "Our DFT code, r²SCAN+SOC single point with density of states (8 atoms, 120 k-points, 960-point k-mesh for the density of states): 82 s on 16 vCPUs (AMD EPYC).", "Together these used 95 vCPU-minutes."]}}